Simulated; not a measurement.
{"formula": "C20H14OS", "space_group": "P2_1/m", "property": "refractive index and optical absorption", "method": {"name": "r²SCAN+rVV10 by independent particles, moved to HSE06's gap, without excitons, local fields, phonons or spin–orbit coupling", "program": "dft", "known_error": "In our tests on three crystals of molecules or rare-gas atoms the refractive index was 6 to 9% too high, partly because their relaxed cells are denser than the measured ones."}, "notes": ["Local fields, which are strong in a molecule or a molecular ion, would lower the index most along its bonds, and can halve the birefringence, though they hardly changed a carbonate's.", "The onsets rest on HSE06's gap, which is too narrow in such crystals, and leave out excitons, which lower a real edge and so take back much of that error, or reverse it. In our two tests, that gap lay 0.3 and 0.4 eV above the measured edge of absorption.", "Coordinates of k are in the reciprocal axes of the conventional cell."], "caution": "Some of these results are doubtful; see the notes after them.", "structure": {"cell": {"a": 10.123, "b": 6.51, "c": 11.351, "beta": 110.67}, "sites": [["C", "2e", 0.0404, 0.25, 0.0626], ["C", "2e", 0.0694, 0.25, 0.6159], ["C", "2e", 0.0834, 0.25, 0.496], ["C", "2e", 0.1048, 0.25, 0.2856], ["C", "2e", 0.1452, 0.25, 0.1807], ["C", "2e", 0.178, 0.25, 0.7358], ["C", "2e", 0.3196, 0.25, 0.759], ["C", "2e", 0.3849, 0.25, 0.998], ["C", "2e", 0.4278, 0.25, 0.8833], ["C", "2e", 0.592, 0.25, 0.4367], ["C", "2e", 0.6008, 0.25, 0.5618], ["C", "2e", 0.7011, 0.25, 0.3891], ["C", "2e", 0.719, 0.25, 0.6716], ["C", "2e", 0.8457, 0.25, 0.4541], ["C", "2e", 0.8579, 0.25, 0.1547], ["C", "2e", 0.8609, 0.25, 0.6845], ["C", "2e", 0.8979, 0.25, 0.0498], ["C", "2e", 0.9209, 0.25, 0.5919], ["C", "2e", 0.9509, 0.25, 0.3985], ["C", "2e", 0.9612, 0.25, 0.2757], ["H", "2e", 0.0702, 0.25, 0.9799], ["H", "2e", 0.1444, 0.25, 0.8166], ["H", "2e", 0.2558, 0.25, 0.1908], ["H", "2e", 0.36, 0.25, 0.6823], ["H", "2e", 0.4796, 0.25, 0.0822], ["H", "2e", 0.4858, 0.25, 0.367], ["H", "2e", 0.5004, 0.25, 0.5761], ["H", "2e", 0.6688, 0.25, 0.2872], ["H", "2e", 0.6959, 0.25, 0.7581], ["H", "2e", 0.7464, 0.25, 0.1406], ["H", "2e", 0.8161, 0.25, 0.9574], ["H", "2e", 0.9344, 0.25, 0.781], ["H", "4f", 0.3225, 0.1134, -0.0006], ["O", "2e", 0.554, 0.25, 0.8956], ["S", "2e", 0.2213, 0.25, 0.4416]], "relaxed_in": "r²SCAN+rVV10", "starting_structure": "a measured one from the Crystallography Open Database"}, "values": {"refractive_index_at_long_wavelengths": 2.22, "electronic_permittivity": 4.92, "refractive_index_at_589_nm": 2.85, "refractive_index_at_589_nm_by_polarisation": {"along b": 1.65, "at 6° from c": 2.59, "nearly perpendicular to the bc plane": 3.87}, "birefringence_at_long_wavelengths": 1.072, "birefringence_at_589_nm": 2.216, "abbe_number": null, "onset_of_direct_absorption_at_1_per_μm_eV": 1.89, "onset_above_band_gap_eV": 0.02, "onset_of_direct_absorption_at_10_per_μm_eV": 2.26, "direct_absorption_at_589_nm_per_μm": 1.1, "efficiency_of_an_ideal_solar_cell_0.5_μm_thick_by_direct_absorption_percent": 23.5}, "ground_state": {"method": "r²SCAN+rVV10", "program": "dft", "energy_above_hull_meV_per_atom": 198, "magnetic_order": "none"}, "notes_on_the_results": {"notes": ["Every transition is moved up by 0.44 eV, which makes the least direct gap 1.89 eV, as in HSE06. The band gap in HSE06 is 1.87 eV, and without phonons nothing is absorbed between the two.", "The transition across r²SCAN+rVV10's least direct gap, at the zone-boundary point k = (0, 0, 0.5), is weak: its Kane energy 2|p|²/m is 0.35 eV, as a mean over polarisations. The first transition at that point whose mean Kane energy is 1 eV or more lies 1.21 eV higher.", "Some polarisation reaches 1 per μm at 1.89 eV, and at 2.39 eV all of them do, a spread of 0.50 eV. The first polarisation lies nearly perpendicular to the bc plane and the last at 4° from c, 90° apart. In between, the strongest absorption falls back to 1.7 per μm, at 2.10 eV.", "Up to 9 eV, the mean ε₂, smoothed by 0.1 eV, has 6 peaks, of which the lowest in energy and the most prominent are 7.4 at 2.6 eV, 6.9 at 3.1 eV, 2.6 at 4.8 eV and 2.5 at 5.5 eV.", "Light of 589 nm lies above the direct gap, so the index there is the real part of a complex one, which we haven't tested and which can change fast with the wavelength. The mean index rises by 0.4575 from 656 to 486 nm, for an Abbe number of 4.1, which doesn't count, since the crystal absorbs at or near those wavelengths.", "Sunlight (AM1.5G) offers 17.6 mA/cm² above the band gap of 1.87 eV, of which a film 500 nm thick on a mirror, with no reflection at its front, absorbs 16.2. With only the radiative loss of a perfect absorber with that gap, a film's efficiency would be 23.5%.", "The remaining notes are on the crystal's structure and ground state.", "Its volume ends 6% smaller than in the measured structure from which it began. The calculation leaves out thermal and zero-point expansion.", "In our tests on crystals of molecules, so narrow a gap in r²SCAN+rVV10 was typically 25 to 40% narrower than HSE06's, which may itself be too narrow."]}, "run_times": {"this_property": ["HSE06 single point (72 atoms, 16 k-points): 18 s on 32 vCPUs (AMD EPYC).", "r²SCAN+rVV10 single point with independent-particle optics (72 atoms, 32 k-points, 16-point k-mesh for the optics, 277 bands, k·p interpolation between the k-points): 38 s on 16 vCPUs (AMD EPYC).", "r²SCAN+rVV10 single point with independent-particle optics (72 atoms, 32 k-points, 1 k-point for the optics, 86 empty bands): 46 s on 16 vCPUs (Intel Xeon).", "Together these used 32 vCPU-minutes."]}}